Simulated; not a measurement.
{"formula": "RhAsP", "space_group": "P2_1/c", "property": "band gap", "method": {"name": "HSE06, without phonons or spin–orbit coupling, but for the values that name the coupling", "program": "dft"}, "notes": ["HSE06's band edges were sought on its k-mesh, at points where the ground state's bands lie at or near their edges, and where its own levels pointed to a narrower gap. So a place that symmetry doesn't fix is usually taken from those bands, and is only rough.", "Coordinates of k are in the reciprocal axes of the conventional cell."], "caution": "The crystal's structure or ground state is in some doubt; see the notes after the results.", "values": {"band_gap_eV": 0.54, "gap_type": "indirect", "valence_top_at": "zone-boundary point k = (0.5, 0, 0)", "conduction_bottom_at": "near k = (0.21, 0.45, 0.27)", "least_direct_gap_eV": 0.68, "least_direct_gap_at": "zone-boundary point k = (0.5, 0, 0)", "band_gap_with_spin_orbit_eV": 0.54}, "structure": {"cell": {"a": 5.92, "b": 5.962, "c": 6.033, "beta": 113.78}, "sites": [["Rh", "4e", 0.2382, 0.0067, 0.2139], ["As", "4e", 0.1673, 0.6243, 0.3114], ["P", "4e", 0.3435, 0.1254, 0.6265]], "relaxed_in": "r²SCAN", "starting_structure": "a guess, made by putting other elements into another crystal's structure, and relaxing or resizing it with learned potentials"}, "ground_state": {"method": "r²SCAN", "program": "dft", "energy_above_hull_meV_per_atom": 43, "band_gap_eV": 0.23, "magnetic_order": "none"}, "notes_on_the_results": {"notes": ["Spin–orbit coupling doesn't change the gap in r²SCAN on this structure, and so is taken not to change HSE06's.", "The remaining notes are on the crystal's structure and ground state.", "Another structure of this formula, one from Alexandria in space group P2_1, lies 31 meV per atom below the crystal."], "on_the_method": {"known_error": "In our tests on 13 compounds of Ru, Rh or Os without moments, to which it gave under 2.3 eV, HSE06's gap was always wider than the measured one, by 0.35 eV on average."}}, "run_times": {"this_property": ["HSE06 single point with band energies, 2 runs (12 atoms, 80 k-points): 42 s (bands at 5 k-points) and 44 s (bands at 7 k-points) on 16 vCPUs (AMD EPYC).", "r²SCAN+SOC single point with band energies (12 atoms, 72 k-points, with a search for the band edges over many further k-points): 21 s on 16 vCPUs (AMD EPYC).", "Together these used 29 vCPU-minutes.", "Of these, the runs added for a study of the band edges with spin–orbit coupling (methods run: r²SCAN+SOC) used 5.6 vCPU-minutes.", "A calculation may also rest on runs that weren't added for it."]}}